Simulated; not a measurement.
{"formula": "NaNbO2", "space_group": "P6_3/mmc", "property": "Bader charges", "method": {"name": "r²SCAN, with Bader's analysis of the density", "program": "our DFT code", "known_error": "In our tests on over 100 crystals, our DFT code's and VASP's mean charges of an element differed by 0.01 e in the median, and by about 0.3 e at most, in perchlorates, where our DFT code's match a calculation with all the electrons."}, "notes": ["A Bader charge is not an oxidation state: in a salt it's usually smaller, and in an alloy it also counts how the atoms share the space.", "Our own script averages the atoms' charges, and gives any maximum of the density on a bond between two like atoms of a non-metal or metalloid to those atoms.", "The remaining notes are on the crystal's structure and ground state.", "The gap in r²SCAN is typically 20 to 30% too narrow, by our tests."], "values": {"mean_charges_e": {"Na": 0.86, "Nb": 1.8, "O": -1.33}, "mean_basin_volumes_Å3": {"Na": 7.3, "Nb": 11.6, "O": 12.3}}, "structure": {"cell": {"a": 2.957, "c": 11.507}, "sites": [["Na", "2a", 0, 0, 0], ["Nb", "2c", "1/3", "2/3", 0.25], ["O", "4f", "1/3", "2/3", 0.6367]], "relaxed_in": "r²SCAN", "starting_structure": "a measured one from the Crystallography Open Database"}, "ground_state": {"method": "r²SCAN", "program": "our DFT code", "energy_above_hull_meV_per_atom": 0, "magnetic_order": "none"}, "run_times": {"this_property": ["Our DFT code, r²SCAN single point with Bader charges (8 atoms, 676 k-points): 9 s on 4 vCPUs (AMD EPYC)."]}}